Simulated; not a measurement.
{"material": "Bi(0001) on WSi-ended W₅Si₃(110) (W₅Si₃ structure)", "family": "metal films on silicides and a germanide", "design": {"metal": "Bi(0001)", "substrate": "W5Si3(110):WSi"}, "interface": "Bi(0001) on WSi-ended W₅Si₃(110) (W₅Si₃ structure)", "metal_structure": "α-arsenic", "model": "A clean film on a clean face, at 0 K. It is strained to a common cell with at least six of its atoms to a layer, and never to a smaller one or a multiple of that, even where the two lattices match, so it usually meets the face at many different sites. The work of adhesion is the work to part them, or twice the metal's surface energy if that is less. The contact angle follows from it by the Young–Dupré equation.", "method": "r²SCAN+rVV10 with PAW at 450 eV, in the DFT code. The learned potential PET-MAD searched for the face's reconstruction and the film's placing, and DFT relaxed the lowest that it found, with the ceramic's lower half held and the film's outer layers rigid. There is no dipole correction. Each material's crystal and surface energy, and an insulator's band edges, were calculated once beforehand, and aren't among this design's timed runs.", "check_against_measurements": {"summary": "No measurement of wetting was found for these crystals, so the values are unchecked. On insulating oxides and halides, the same method's changes were 0.73 J/m² off, against 0.84 for predicting none.", "properties": {}}, "known_limit": "The work to part is the strained film's, while the metal's surface energy is the unstrained one. The contact angle, the cap on the work of adhesion and any interface energy therefore mix the two, and may be biased where the strain changes the film's area by over 5%, as it does in this cell. The size of that bias wasn't calculated.", "warnings": ["This face's ending names its highest atoms, or an ionic crystal's highest cation, which needn't make up its whole outer plane.", "To fit the cell, the film is strained by over 7% in one direction, far more than a thick film would hold. The work to part is that strained film's, while the metal's surface energy, which sets the contact angle and caps the work of adhesion, is the unstrained one.", "There is no spin–orbit coupling, which weakens the bonds of metallic bismuth, and lowers the conduction edge of a compound of lead or bismuth."], "caution": "Some of these results are doubtful; see the notes after them.", "work_of_adhesion_J_per_m2": 0.62, "work_to_part_J_per_m2": 1.96, "work_to_part_before_sides_relax_J_per_m2": 3.12, "work_to_part_by_PET_MAD_J_per_m2": 1.6, "given_back_as_sides_relax_J_per_m2": {"film": 0.98, "ceramic": 0.18}, "contact_angle_degrees": 0, "metal_surface_energy_J_per_m2": 0.31, "ceramic_surface_energy_mean_of_both_faces_J_per_m2": 2.75, "first_layer_above_highest_ceramic_atom_angstrom": 1.85, "first_layer_to_nearest_ceramic_atom": {"Bi–W": {"least_angstrom": 2.84, "mean_angstrom": 2.89, "film_atoms": 8, "film_atoms_near_the_least": 8, "near_means_within_angstrom": 0.35}, "Bi–Si": {"least_angstrom": 3.15, "mean_angstrom": 3.66, "film_atoms": 8, "film_atoms_near_the_least": 2, "near_means_within_angstrom": 0.35}}, "in_the_top_angstrom_of_a_cell_of_the_bare_face": "1 Si and 2 W", "area_angstrom2": 133.9, "film_principal_strains": [0.027, -0.0793], "angle_as_laid_between_film_shortest_in_plane_bond_and_face_shortest_repeat_degrees": 21.5, "k_mesh": [4, 2, 1], "crystals": ["W₅Si₃ is indexed in I4/mcm, with a = 9.601 Å, c = 4.930 Å, as DFT relaxed it. It started from the Materials Project's entry mp-31219, which PET-MAD relaxed first.", "Bi is indexed in R-3m, with a = 4.521 Å, c = 12.034 Å, as DFT relaxed it. It started from the Crystallography Open Database's entry 9009658, which PET-MAD relaxed first."], "structure_relaxed_by_PET_MAD": {"cell_angstrom": [[5.54, 4.634, 0.0], [-12.271, 13.903, 0.0], [0.0, 0.0, 36.611]], "elements": ["W", "W", "W", "W", "W", "W", "W", "W", "Si", "Si", "Si", "Si", "W", "W", "W", "W", "W", "W", "W", "W", "Si", "Si", "Si", "Si", "Si", "Si", "Si", "Si", "W", "W", "W", "W", "W", "W", "W", "W", "W", "W", "W", "W", "W", "W", "W", "W", "Si", "Si", "Si", "Si", "W", "W", "W", "W", "W", "W", "W", "W", "Si", "Si", "Si", "Si", "Si", "Si", "Si", "Si", "W", "W", "W", "W", "W", "W", "W", "W", "Si", "Si", "Si", "Si", "W", "W", "W", "W", "W", "W", "W", "W", "Si", "Si", "Si", "Si", "Si", "Si", "Si", "Si", "W", "W", "W", "W", "W", "W", "W", "W", "W", "W", "W", "W", "W", "W", "W", "W", "Si", "Si", "Si", "Si", "W", "W", "W", "W", "W", "W", "W", "W", "Si", "Si", "Si", "Si", "Si", "Si", "Si", "Si", "Bi", "Bi", "Bi", "Bi", "Bi", "Bi", "Bi", "Bi", "Bi", "Bi", "Bi", "Bi", "Bi", "Bi", "Bi", "Bi", "Bi", "Bi", "Bi", "Bi", "Bi", "Bi", "Bi", "Bi", "Bi", "Bi", "Bi", "Bi", "Bi", "Bi", "Bi", "Bi", "Bi", "Bi", "Bi", "Bi", "Bi", "Bi", "Bi", "Bi", "Bi", "Bi", "Bi", "Bi", "Bi", "Bi", "Bi", "Bi"], "positions_angstrom": [[-8.666, 10.024, 18.0], [-1.442, 9.929, 18.031], [0.291, 5.402, 17.982], [-10.342, 14.55, 18.048], [-6.15, 10.967, 18.052], [-4.479, 6.218, 17.968], [2.775, 6.324, 18.058], [-7.856, 15.466, 17.986], [-8.246, 12.762, 18.024], [-6.57, 8.127, 18.088], [0.658, 8.126, 18.001], [2.352, 3.473, 18.076], [-6.046, 13.577, 17.049], [-4.32, 8.911, 17.164], [-2.699, 4.32, 17.012], [4.576, 4.234, 17.151], [-10.43, 11.917, 17.04], [-3.261, 11.963, 17.148], [-1.534, 7.277, 17.044], [0.123, 2.685, 17.178], [-4.02, 14.27, 15.692], [-2.359, 9.644, 15.732], [-0.644, 4.994, 15.691], [-11.267, 14.277, 15.742], [-5.225, 11.214, 15.738], [-3.561, 6.598, 15.682], [3.696, 6.565, 15.746], [-6.924, 15.855, 15.695], [-7.812, 11.596, 15.635], [-6.152, 6.955, 15.686], [1.1, 6.961, 15.624], [2.748, 2.313, 15.679], [-8.675, 13.897, 15.627], [-6.967, 9.278, 15.69], [0.227, 9.264, 15.614], [1.943, 4.639, 15.679], [-10.49, 11.93, 14.308], [-3.268, 11.929, 14.363], [-1.583, 7.297, 14.311], [0.101, 2.653, 14.363], [-5.995, 13.561, 14.316], [-4.315, 8.934, 14.362], [-2.624, 4.291, 14.31], [4.594, 4.291, 14.358], [-8.238, 12.738, 13.374], [-6.559, 8.112, 13.404], [0.668, 8.104, 13.37], [2.348, 3.472, 13.401], [-6.103, 10.889, 13.312], [-4.433, 6.272, 13.294], [2.806, 6.252, 13.311], [-7.798, 15.536, 13.298], [-8.679, 9.952, 13.3], [-1.473, 9.972, 13.311], [0.227, 5.316, 13.298], [-10.377, 14.6, 13.314], [-3.788, 10.429, 12.299], [-2.104, 5.795, 12.283], [-0.42, 1.159, 12.299], [-5.47, 15.062, 12.284], [-4.626, 12.741, 12.292], [-2.95, 8.117, 12.292], [-1.258, 3.47, 12.291], [-6.315, 17.383, 12.29], [-9.522, 12.279, 11.274], [-2.299, 12.279, 11.274], [-0.616, 7.644, 11.274], [1.067, 3.01, 11.274], [-6.957, 13.21, 11.274], [-5.274, 8.576, 11.274], [1.948, 8.576, 11.274], [3.631, 3.941, 11.274], [-7.398, 10.427, 11.167], [-0.175, 10.427, 11.167], [1.508, 5.793, 11.167], [-9.081, 15.062, 11.167], [-5.149, 11.244, 10.247], [-3.466, 6.61, 10.247], [3.756, 6.61, 10.247], [-6.832, 15.878, 10.247], [-4.107, 14.245, 10.247], [-2.424, 9.611, 10.247], [-0.741, 4.976, 10.247], [-11.329, 14.245, 10.247], [-10.387, 11.964, 8.897], [-3.165, 11.964, 8.897], [-1.482, 7.33, 8.897], [0.201, 2.696, 8.897], [-6.091, 13.525, 8.897], [-4.408, 8.89, 8.897], [-2.725, 4.256, 8.897], [4.497, 4.256, 8.897], [-8.663, 13.912, 8.89], [-6.98, 9.277, 8.89], [0.242, 9.277, 8.89], [1.925, 4.643, 8.89], [-7.815, 11.578, 8.89], [-0.593, 11.578, 8.89], [1.09, 6.943, 8.89], [-9.498, 16.212, 8.89], [-4.066, 14.26, 7.539], [-2.383, 9.626, 7.539], [-0.7, 4.992, 7.539], [-11.288, 14.26, 7.539], [-5.19, 11.229, 7.539], [-3.507, 6.595, 7.539], [3.715, 6.595, 7.539], [-6.873, 15.864, 7.539], [-7.398, 10.428, 6.473], [-0.175, 10.428, 6.473], [1.508, 5.794, 6.473], [-9.081, 15.062, 6.473], [-6.958, 13.209, 6.581], [-5.275, 8.574, 6.581], [1.947, 8.574, 6.581], [3.63, 3.94, 6.581], [-9.52, 12.281, 6.581], [-2.297, 12.281, 6.581], [-0.614, 7.646, 6.581], [1.069, 3.012, 6.581], [-4.628, 12.744, 5.501], [-2.945, 8.11, 5.501], [-1.262, 3.476, 5.501], [-6.311, 17.379, 5.501], [-3.785, 10.427, 5.5], [-2.102, 5.793, 5.5], [-0.42, 1.159, 5.5], [-5.468, 15.062, 5.5], [-1.628, 24.255, 19.738], [-8.331, 22.609, 19.635], [-5.373, 24.581, 20.628], [-9.353, 26.12, 19.702], [-10.516, 28.994, 19.8], [-13.98, 28.416, 20.569], [-12.641, 35.306, 19.709], [-3.448, 19.742, 20.719], [-7.496, 21.346, 22.722], [-4.624, 22.204, 22.49], [-9.158, 23.957, 22.595], [-6.229, 27.102, 22.286], [-12.622, 24.97, 20.552], [-11.739, 31.861, 19.745], [-15.339, 30.822, 22.26], [-0.783, 18.662, 22.895], [-3.946, 16.189, 25.487], [-2.71, 20.244, 25.487], [-7.013, 19.665, 25.487], [-5.778, 23.72, 25.487], [-10.081, 23.141, 25.487], [-8.845, 27.196, 25.487], [-13.149, 26.617, 25.487], [-11.913, 30.672, 25.487], [-0.863, 21.789, 27.1], [-5.167, 21.21, 27.1], [-3.931, 25.265, 27.1], [-8.235, 24.686, 27.1], [-6.999, 28.741, 27.1], [-11.302, 28.161, 27.1], [-10.067, 32.216, 27.1], [-2.099, 17.734, 27.1], [-4.556, 18.7, 29.498], [-3.32, 22.755, 29.498], [-7.624, 22.175, 29.498], [-6.388, 26.23, 29.498], [-10.692, 25.651, 29.498], [-9.456, 29.706, 29.498], [-13.76, 29.127, 29.498], [-0.253, 19.279, 29.498], [-3.946, 16.189, 31.111], [-2.71, 20.244, 31.111], [-7.013, 19.665, 31.111], [-5.778, 23.72, 31.111], [-10.081, 23.141, 31.111], [-8.845, 27.196, 31.111], [-13.149, 26.617, 31.111], [-11.913, 30.672, 31.111]]}, "structure_relaxed_by_DFT": {"cell_angstrom": [[5.54, 4.634, 0.0], [-12.271, 13.903, 0.0], [0.0, 0.0, 36.611]], "elements": ["W", "W", "W", "W", "W", "W", "W", "W", "Si", "Si", "Si", "Si", "W", "W", "W", "W", "W", "W", "W", "W", "Si", "Si", "Si", "Si", "Si", "Si", "Si", "Si", "W", "W", "W", "W", "W", "W", "W", "W", "W", "W", "W", "W", "W", "W", "W", "W", "Si", "Si", "Si", "Si", "W", "W", "W", "W", "W", "W", "W", "W", "Si", "Si", "Si", "Si", "Si", "Si", "Si", "Si", "W", "W", "W", "W", "W", "W", "W", "W", "Si", "Si", "Si", "Si", "W", "W", "W", "W", "W", "W", "W", "W", "Si", "Si", "Si", "Si", "Si", "Si", "Si", "Si", "W", "W", "W", "W", "W", "W", "W", "W", "W", "W", "W", "W", "W", "W", "W", "W", "Si", "Si", "Si", "Si", "W", "W", "W", "W", "W", "W", "W", "W", "Si", "Si", "Si", "Si", "Si", "Si", "Si", "Si", "Bi", "Bi", "Bi", "Bi", "Bi", "Bi", "Bi", "Bi", "Bi", "Bi", "Bi", "Bi", "Bi", "Bi", "Bi", "Bi", "Bi", "Bi", "Bi", "Bi", "Bi", "Bi", "Bi", "Bi", "Bi", "Bi", "Bi", "Bi", "Bi", "Bi", "Bi", "Bi", "Bi", "Bi", "Bi", "Bi", "Bi", "Bi", "Bi", "Bi", "Bi", "Bi", "Bi", "Bi", "Bi", "Bi", "Bi", "Bi"], "positions_angstrom": [[-8.631, 10.022, 17.966], [-1.463, 9.934, 18.0], [0.298, 5.409, 17.93], [-10.369, 14.58, 17.987], [-6.143, 10.938, 18.037], [-4.513, 6.221, 17.934], [2.837, 6.304, 18.011], [-7.899, 15.474, 17.928], [-8.251, 12.75, 18.018], [-6.57, 8.124, 18.003], [0.659, 8.159, 18.003], [2.34, 3.498, 18.02], [-6.047, 13.566, 17.034], [-4.322, 8.921, 17.12], [-2.688, 4.329, 16.988], [4.586, 4.249, 17.088], [-10.428, 11.913, 17.017], [-3.258, 11.938, 17.114], [-1.526, 7.283, 17.017], [0.101, 2.675, 17.119], [-4.015, 14.266, 15.686], [-2.336, 9.65, 15.696], [-0.641, 4.991, 15.672], [-11.242, 14.278, 15.688], [-5.246, 11.2, 15.715], [-3.567, 6.607, 15.671], [3.672, 6.553, 15.696], [-6.92, 15.86, 15.676], [-7.816, 11.596, 15.64], [-6.142, 6.954, 15.669], [1.094, 6.964, 15.65], [2.76, 2.318, 15.663], [-8.661, 13.894, 15.634], [-6.983, 9.27, 15.676], [0.237, 9.262, 15.614], [1.929, 4.632, 15.657], [-10.478, 11.922, 14.302], [-3.272, 11.924, 14.362], [-1.581, 7.296, 14.306], [0.099, 2.656, 14.354], [-5.993, 13.563, 14.318], [-4.312, 8.933, 14.358], [-2.632, 4.298, 14.308], [4.596, 4.29, 14.344], [-8.236, 12.741, 13.378], [-6.56, 8.114, 13.4], [0.669, 8.098, 13.375], [2.347, 3.475, 13.393], [-6.105, 10.893, 13.298], [-4.432, 6.268, 13.29], [2.803, 6.267, 13.295], [-7.795, 15.529, 13.301], [-8.682, 9.952, 13.297], [-1.475, 9.973, 13.29], [0.221, 5.328, 13.301], [-10.376, 14.596, 13.293], [-3.789, 10.429, 12.294], [-2.104, 5.795, 12.274], [-0.422, 1.16, 12.292], [-5.47, 15.059, 12.276], [-4.623, 12.741, 12.289], [-2.951, 8.117, 12.287], [-1.254, 3.474, 12.286], [-6.316, 17.38, 12.285], [-9.522, 12.279, 11.274], [-2.299, 12.279, 11.274], [-0.616, 7.644, 11.274], [1.067, 3.01, 11.274], [-6.957, 13.21, 11.274], [-5.274, 8.576, 11.274], [1.948, 8.576, 11.274], [3.631, 3.941, 11.274], [-7.398, 10.427, 11.167], [-0.175, 10.427, 11.167], [1.508, 5.793, 11.167], [-9.081, 15.062, 11.167], [-5.149, 11.244, 10.247], [-3.466, 6.61, 10.247], [3.756, 6.61, 10.247], [-6.832, 15.878, 10.247], [-4.107, 14.245, 10.247], [-2.424, 9.611, 10.247], [-0.741, 4.976, 10.247], [-11.329, 14.245, 10.247], [-10.387, 11.964, 8.897], [-3.165, 11.964, 8.897], [-1.482, 7.33, 8.897], [0.201, 2.696, 8.897], [-6.091, 13.525, 8.897], [-4.408, 8.89, 8.897], [-2.725, 4.256, 8.897], [4.497, 4.256, 8.897], [-8.663, 13.912, 8.89], [-6.98, 9.277, 8.89], [0.242, 9.277, 8.89], [1.925, 4.643, 8.89], [-7.815, 11.578, 8.89], [-0.593, 11.578, 8.89], [1.09, 6.943, 8.89], [-9.498, 16.212, 8.89], [-4.066, 14.26, 7.539], [-2.383, 9.626, 7.539], [-0.7, 4.992, 7.539], [-11.288, 14.26, 7.539], [-5.19, 11.229, 7.539], [-3.507, 6.595, 7.539], [3.715, 6.595, 7.539], [-6.873, 15.864, 7.539], [-7.398, 10.428, 6.473], [-0.175, 10.428, 6.473], [1.508, 5.794, 6.473], [-9.081, 15.062, 6.473], [-6.958, 13.209, 6.581], [-5.275, 8.574, 6.581], [1.947, 8.574, 6.581], [3.63, 3.94, 6.581], [-9.52, 12.281, 6.581], [-2.297, 12.281, 6.581], [-0.614, 7.646, 6.581], [1.069, 3.012, 6.581], [-4.628, 12.744, 5.501], [-2.945, 8.11, 5.501], [-1.262, 3.476, 5.501], [-6.311, 17.379, 5.501], [-3.785, 10.427, 5.5], [-2.102, 5.793, 5.5], [-0.42, 1.159, 5.5], [-5.468, 15.062, 5.5], [-1.603, 24.231, 19.728], [-8.283, 22.558, 19.578], [-5.357, 24.61, 20.513], [-9.353, 26.094, 19.645], [-10.524, 28.951, 19.819], [-14.024, 28.56, 20.575], [-12.707, 35.315, 19.631], [-3.468, 19.768, 20.663], [-7.407, 21.507, 22.553], [-4.464, 22.276, 22.356], [-8.955, 24.198, 22.49], [-6.003, 27.141, 22.15], [-12.626, 24.886, 20.513], [-11.688, 31.804, 19.679], [-15.464, 30.896, 22.083], [-0.86, 18.833, 22.524], [-3.936, 16.159, 25.238], [-2.7, 20.214, 25.238], [-7.004, 19.634, 25.238], [-5.768, 23.69, 25.238], [-10.072, 23.11, 25.238], [-8.836, 27.165, 25.238], [-13.14, 26.586, 25.238], [-11.904, 30.641, 25.238], [-0.854, 21.759, 26.851], [-5.158, 21.179, 26.851], [-3.922, 25.234, 26.851], [-8.225, 24.655, 26.851], [-6.989, 28.71, 26.851], [-11.293, 28.131, 26.851], [-10.057, 32.186, 26.851], [-2.09, 17.704, 26.851], [-4.547, 18.669, 29.249], [-3.311, 22.724, 29.249], [-7.615, 22.145, 29.249], [-6.379, 26.2, 29.249], [-10.682, 25.621, 29.249], [-9.447, 29.676, 29.249], [-13.75, 29.096, 29.249], [-0.243, 19.248, 29.249], [-3.936, 16.159, 30.862], [-2.7, 20.214, 30.862], [-7.004, 19.634, 30.862], [-5.768, 23.69, 30.862], [-10.072, 23.11, 30.862], [-8.836, 27.165, 30.862], [-13.14, 26.586, 30.862], [-11.904, 30.641, 30.862]]}, "work_of_adhesion_is_capped": "The calculated work to part is larger than the metal's own work of cohesion, so the work of adhesion is the latter. The work to part is the interface's, and a margin of under about 0.1 J/m² doesn't settle which would break first.", "notes_on_the_results": {"warnings": ["The first layer's atoms have moved sideways against one another by 1.6 Å in rms, so that layer has turned or rearranged under the rest of the film, and the results are for that structure. In PET-MAD this placing takes 1.60 J/m² to part, against a median of 1.46 for all 16.", "Relaxed from where they part, the two sides would give 2.35 J/m². The work to part is less, since a side lies lower when it's relaxed as it was first made.", "In every placing that PET-MAD tried, some atom left its layer, so this interface is not abrupt."]}, "run_times": ["search of a film's placings with PET-MAD (176 atoms): 266 s on 16 vCPUs (Intel Xeon).", "r²SCAN+rVV10 relaxation of a slab (176 atoms): 553 s on 60 vCPUs (Intel Xeon).", "r²SCAN+rVV10 relaxation of a slab, 5 runs (48 to 128 atoms): 86 to 1,535 s each on 16 vCPUs (AMD EPYC, Intel Xeon)."]}